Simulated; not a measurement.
{"fragment": "Al(Me-amd)(C2H5)", "formula": "AlC6H14N2", "abbreviations": {"Me-amd": "N,N'-dimethylacetamidinate, C4H9N2"}, "face": "RhAl(110)", "about": "Part of a network of reactions for the thermal atomic layer deposition of RhAl on itself. The slab was cut from the crystal at rev-vdW-DF2's lattice (a = 2.990 Å), and is 6.4 Å thick, with its lowest 50% of atoms held and Al and Rh outermost. In rev-vdW-DF2 it had the lowest surface energy of 8 endings of 5 low-index faces that aren't polar, each in its smallest cell, at chemical potentials midway between those of the film's equilibria with its two neighbouring solids. In rev-vdW-DF2's tests of this slab with Cl, CO and an adatom, a finer k-mesh than the energies' moved an energy of adsorption by up to 0.04 eV (2.3%), a wider cell (where the site was the same) by 0.009 eV (0.5%), and more held layers by 0.06 eV (3.7%), where the percentages are of those energies' mean size.", "method": "Plane-wave PAW DFT. rev-vdW-DF2 made the structures and vibrations, from starts that learned potentials proposed, and r²SCAN+rVV10, optB88-vdW and RPBE are single points on those structures. optB88-vdW is close kin to rev-vdW-DF2, so their agreement shows little, and RPBE has no dispersion, so it binds large fragments too weakly. A star marks what is adsorbed. Each fragment is alone in its cell on a clean face, where a film that grows is crowded and rough. Energies are electronic, with no zero-point energy unless they say so. The slab is Al32Rh32, with its lowest 32 atoms held, in a cell of 1.01 nm² by 25 Å, with a dipole correction. Its k-mesh is 2×2 shifted for structures and 3×3 for energies, which are extrapolated from a Gaussian smearing of 0.2 eV. Each energy had a search for lower electronic states. rev-vdW-DF2's also tested for a magnet, and the other methods have spin only where it found one. Free molecules and solids were relaxed in rev-vdW-DF2 too, in cells and meshes of their own, and each method has one cutoff for them and the slab. Atoms count as bonded within 1.22 times the sum of their covalent radii plus 0.1 Å, and hollows of different stacking aren't told apart. Wavenumbers are with the slab held still, so by the reduced mass the stretch of a bond to one of its atoms is too low, by up to about half where that atom is much the lighter.", "search": "The learned potential PET-MAD relaxed 112 starts, which were made by docking it at random sites. It then tried 96 changes to the lowest. Another learned potential relaxed 144 more starts. DFT relaxed 5 of the proposed structures.", "known_errors": ["Against 9 binding energies of H, O and small molecules on Ru, Rh and Ir, derived from measurements, the mean absolute error was 0.33 eV (29% of the mean size) in rev-vdW-DF2, 0.49 (43%) in r²SCAN+rVV10, 0.33 (29%) in optB88-vdW and 0.29 (25%) in RPBE. In rev-vdW-DF2, all of them were too strong. RPBE's error is mostly that of NH₃ and two alkanes, which it binds too weakly or not at all. In rev-vdW-DF2, 7 differences between them of over 0.2 eV (0.61 on average) were 25% off, and 100% had the right sign. So rev-vdW-DF2 missed our pass mark (0.2 eV and 25%, with differences under 50% off and 85% right in sign). Trends between faces are barely tested. No measured case had a halogen, a precursor or a large ligand, or was on Mo or a compound.", "In all 26 whole reactions that were checked against tabulated enthalpies (of metal halides, carbonyls and RuO₄), all four methods put the way from the gaseous precursor to the film too far uphill, by a mean 1.6 to 1.9 eV a molecule (47% to 57% of the mean size). Their spread doesn't show this error, and how it's shared among the steps is unknown.", "A random 75 early fragments were searched again, about three times as hard and from another seed. In rev-vdW-DF2 that found a state over 0.1 eV lower (3% of a mean formation energy) in 6 of them, by at most 0.8 eV. The larger ones among them had had about 50 to 65 starts on PET-MAD, where later ones have 112."], "formation_energy_eV": {"reaction": "Al(solid) + 6 CH4(g) + 2 NH3(g) → Al(Me-amd)(C2H5)* + 8 H2(g)", "rev-vdW-DF2": 2.77, "r²SCAN+rVV10": 3.35, "optB88-vdW": 2.41, "RPBE": 5.33, "range": "2.92 eV, 84% of their mean size (0.94 eV without RPBE)", "signs": "agree"}, "in_rev-vdW-DF2": {"bonded": "Al to 1 Al and 1 Rh; N to 1 Al", "bonds_to_the_slab_Å": {"Al1–Rh(s)": [2.44], "Al1–Al(s)": [2.97], "N19–Al(s)": [2.19]}, "own_bonds_Å": {"Al1–C2": 1.99, "C2–C5": 1.53, "Al1–N13": 2.0, "C9–N13": 1.45, "Al1–C14": 2.45, "N13–C14": 1.31, "C14–C15": 1.49, "Al1–N19": 2.03, "C14–N19": 1.39, "N19–C20": 1.47}, "bader_charge_e": 0.46, "bader_charges_e": {"Al1": 2.16, "C2": -0.63, "C5": 0.03, "C9": 0.33, "N13": -1.35, "C14": 0.95, "C15": 0.01, "N19": -1.43, "C20": 0.31}, "work_function_eV": {"clean": 5.05, "with_it": 3.81}, "d_band_centre_of_the_bonded_atoms_when_clean_eV": -1.61, "largest_move_of_a_slab_atom_Å": 0.3, "wavenumbers_cm-1": "46 54 56 67 77 95 96 108 127 142 162 177 206 228 235 246 283 289 309 326 412 535 558 581 594 609 784 895 925 936 989 997 1033 1083 1100 1118 1139 1160 1177 1211 1309 1345 1358 1389 1392 1399 1408 1422 1432 1434 1436 1441 1447 1451 1553 2889 2892 2895 2897 2928 2932 2945 2957 2960 2960 2976 3001 3018 3037", "poses_and_their_eV_above_it_on_the_structures_mesh": [["Al to 1 Al and 1 Rh; N to 1 Al", 0.0], ["Al to 1 Al and 2 Rh; N to 1 Rh", 0.12], ["Al to 2 Al and 2 Rh; N to 1 Al (×2)", 0.12], ["Al to 2 Al and 1 Rh; N to 1 Al (×2); C to 1 Rh", 0.24]], "structure_Å": "Al1 0.00 0.00 2.25; C2 -0.92 0.87 3.78; H3 -0.27 0.70 4.67; H4 -1.85 0.31 3.98; C5 -1.24 2.37 3.64; H6 -1.95 2.55 2.81; H7 -1.69 2.79 4.55; H8 -0.33 2.96 3.41; C9 0.49 -3.04 3.39; H10 0.69 -3.17 4.47; H11 1.07 -3.79 2.83; H12 -0.58 -3.23 3.21; N13 0.80 -1.69 2.97; C14 2.01 -1.18 3.02; C15 3.22 -1.84 3.59; H16 3.19 -2.92 3.38; H17 3.24 -1.71 4.69; H18 4.13 -1.42 3.16; N19 2.02 0.10 2.48; C20 2.88 1.10 3.11; H21 2.63 2.08 2.69; H22 3.95 0.92 2.91; H23 2.72 1.13 4.20; Al(s) 2.23 0.10 0.30; Rh(s) -0.38 0.13 -0.15"}, "run_times": ["a search for a fragment's poses with the learned potential PET-MAD (87 atoms): 1,231 s on 16 vCPUs (Intel Xeon).", "relaxations with a learned potential, and not DFT (87 atoms): 22 s on one shared H100.", "rev-vdW-DF2 relaxation of a slab, 6 runs (64 to 87 atoms): 21 to 861 s each on 16 vCPUs (AMD EPYC, Intel Xeon).", "rev-vdW-DF2 single point on a slab, with a search for lower electronic states, 3 runs (64 to 87 atoms): 12 to 743 s each on 16 vCPUs (AMD EPYC, Intel Xeon).", "r²SCAN+rVV10 single point on a slab, with a search for lower electronic states, 2 runs (64 to 87 atoms): 72 to 213 s each on 16 vCPUs (AMD EPYC, Intel Xeon).", "optB88-vdW single point on a slab, with a search for lower electronic states, 2 runs (64 to 87 atoms): 21 to 168 s each on 16 vCPUs (AMD EPYC, Intel Xeon).", "RPBE single point on a slab, with a search for lower electronic states, 2 runs (64 to 87 atoms): 18 to 38 s each on 16 vCPUs (AMD EPYC).", "rev-vdW-DF2 force constants of an adsorbate by finite differences in the DFT code, 4 runs (87 atoms): 307 to 552 s each on 16 vCPUs (AMD EPYC, Intel Xeon)."]}